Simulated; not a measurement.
{"material": "amorphous Ti₃₅Si₃₃Nb₃₂ oxide", "nominal_atomic_percent": {"Nb": 10.13, "O": 68.35, "Si": 10.44, "Ti": 11.08}, "how_its_cells_were_made": "The learned potential PET-MAD-S 1.6 cooled 6 melts of about 99 atoms (starting temperature 3900 to 4300 K) at 86 to 94 K/ps, with its pressure corrected to DFT's, to 45% of their starting temperature, and then to 300 K in a few ps. VASP, in r²SCAN+rVV10 without spin, then relaxed each glass's atoms and volume at 0 K. Springs kept the hot anions from pairing. So fast a quench leaves more disorder than a real glass has, and the composition may really crystallise or unmix.", "cell": "Number 3 of 6. One cell's values scatter about the glass's.", "atoms_in_the_cell": {"Nb": 10, "O": 67, "Si": 10, "Ti": 11}, "structure": {"method": "A learned potential's quench, last relaxed in r²SCAN+rVV10 by our DFT code.", "cubic_cell_side_angstrom": 11.084, "positions_angstrom": {"Nb": [[8.43, 4.45, 10.44], [2.68, 5.48, 3.72], [10.65, 0.13, 7.53], [9.2, 8.79, 5.91], [0.84, 8.13, 1.69], [4.71, 6.13, 6.85], [10.25, 6.32, 7.88], [3.87, 2.57, 8.1], [9.46, 9.92, 10.93], [2.53, 6.25, 9.88]], "O": [[7.9, 10.28, 0.83], [2.81, 3.49, 1.03], [0.69, 6.83, 8.95], [6.2, 9.82, 8.59], [10.45, 8.35, 7.63], [1.13, 10.21, 7.99], [7.17, 5.84, 11.05], [5.44, 10.46, 1.63], [0.75, 0.73, 6.1], [6.27, 2.56, 5.8], [2.71, 8.36, 9.32], [3.98, 10.67, 9.69], [9.69, 10.48, 9.17], [4.58, 2.01, 3.48], [1.55, 10.34, 10.54], [4.72, 7.9, 6.06], [0.36, 4.63, 1.86], [1.98, 2.62, 8.04], [6.25, 0.63, 10.51], [10.52, 7.58, 2.98], [7.02, 1.42, 1.91], [4.01, 5.45, 10.72], [2.01, 3.58, 3.62], [10.98, 4.6, 7.55], [2.12, 0.94, 3.86], [10.38, 3.89, 10.29], [5.46, 10.7, 5.05], [10.4, 1.86, 8.15], [7.53, 3.38, 9.49], [8.48, 4.12, 5.87], [3.5, 9.02, 0.66], [10.37, 0.14, 0.72], [8.36, 3.75, 1.17], [8.32, 8.29, 4.28], [3.94, 5.5, 2.55], [8.85, 5.75, 3.61], [1.64, 7.63, 6.34], [5.75, 6.85, 8.36], [4.47, 4.07, 7.37], [4.1, 2.95, 9.91], [6.17, 5.3, 5.92], [0.74, 2.2, 1.94], [5.77, 7.9, 0.96], [9.19, 10.61, 6.45], [9.93, 6.66, 5.92], [1.64, 4.56, 9.93], [10.36, 3.3, 4.02], [10.51, 8.45, 0.38], [6.88, 3.91, 3.72], [1.9, 7.34, 3.4], [3.49, 5.63, 5.35], [7.95, 8.04, 7.17], [0.99, 2.0, 10.5], [4.4, 8.69, 3.18], [7.8, 8.24, 10.3], [8.21, 7.52, 1.73], [8.9, 5.94, 9.01], [2.79, 10.08, 5.46], [2.87, 0.82, 1.28], [0.57, 5.51, 4.61], [10.86, 9.01, 5.09], [1.16, 9.82, 2.0], [5.22, 1.17, 8.09], [3.43, 1.47, 6.08], [3.21, 6.17, 8.11], [5.46, 3.61, 1.0], [1.78, 7.01, 0.44]], "Si": [[4.79, 8.99, 1.64], [8.92, 7.29, 3.13], [7.21, 7.34, 0.49], [5.46, 0.04, 9.22], [6.64, 0.2, 0.94], [6.94, 3.98, 5.34], [0.48, 3.43, 2.99], [2.2, 0.52, 5.41], [4.13, 3.9, 0.16], [2.97, 9.62, 10.34]], "Ti": [[1.28, 8.41, 7.92], [4.34, 9.27, 4.92], [1.13, 0.58, 0.63], [0.63, 7.37, 4.83], [2.93, 1.99, 2.61], [6.92, 8.16, 8.62], [0.4, 3.23, 8.72], [0.9, 3.63, 0.36], [9.8, 4.86, 4.85], [5.07, 1.4, 5.1], [6.89, 3.22, 2.04]]}}, "density": {"method": "The volume that VASP's r²SCAN+rVV10 gave after the learned potential's quench.", "known_error": "It was 4% from the measured density (root mean square) in 45 oxide glasses and dense films.", "g_per_cm3": 3.42}, "thermal_conductivity": {"method": "Calculated by the harmonic theory of Allen and Feldman, in r²SCAN+rVV10 without spin, by our plane-wave PAW DFT code. That relaxed the cell's atoms again at its volume, to 0.003 eV/Å, and found its force constants by perturbation theory, at 500 eV and Γ. They were interpolated to 4×4×4 wavevectors, with the long-ranged forces of the Born charges. A mode's diffusivity sums its couplings to the others by the heat flux, and we gave that sum's delta function a Gaussian's standard deviation of 1.3 meV, which is four spacings of the lower half of the modes. The modes have Bose–Einstein statistics, and the structure is frozen at every temperature. Anharmonicity, the long free paths of sound waves, any electrons' heat and a film's interfaces are left out.", "known_error": "It usually reads low, and it failed its check on films. For about 55 bulk oxide glasses at room temperature, it gave a median 0.8 of the measured value, and 0.65 to 1.1 for eight in ten. About a quarter of those were measured as diffusivities, which we multiplied by our own heat capacities. For 19 oxide and nitride films the median was 0.8 too, but that range was 0.5 to 1.6, and it predicted the changes between one laboratory's films no better than assuming none. In–Zn and In–Ga–Zn oxides read 0.45 to 0.75, and no oxide of Hf or Zr could be checked. Other temperatures are nearly unchecked, and the cold values can be much lower still, as Si₃N₄'s was at 100 K.", "at_300_k_w_per_m_k": 0.767, "along_x_y_and_z_at_300_k_w_per_m_k": [0.688, 0.774, 0.838], "by_temperature_w_per_m_k": {"100 K": 0.397, "150 K": 0.539, "200 K": 0.638, "250 K": 0.711, "300 K": 0.767, "400 K": 0.841, "500 K": 0.886, "600 K": 0.915}}, "dielectric_response": {"method": "Perturbation theory in r²SCAN+rVV10 by our DFT code, on a shifted 2×2×2 mesh, with the ions' part from the harmonic modes at Γ. One soft mode can dominate that part in a cell.", "known_error": "These weren't themselves checked against measurements. In 356 oxide cells both constants were a median 2% above those of a method in VASP, whose static constant erred by about 25% against measured oxides. That one was 1.6 to 1.8 times too high for five of nine films with much La or Zr, and only 0.4 to 0.6 of the four highest measured constants, those of Nb₂O₅, SrTa₂O₆, LaLuO₃ and a bismuth borate.", "electronic_dielectric_constant": 3.72, "static_dielectric_constant": 13.5, "mean_born_charges_e": {"Nb": 5.7, "O": -2.18, "Si": 3.92, "Ti": 4.56}}, "run_times": ["r²SCAN+rVV10 relaxation, perturbation theory with a field and Allen–Feldman sums in our DFT code (98 atoms): 521 s on 16 vCPUs (AMD EPYC)."]}